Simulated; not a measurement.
{"formula": "Ba2Pd5In4", "space_group": "Fmmm", "property": "plasma frequency and Fermi velocity", "method": {"name": "r²SCAN", "program": "The DFT code and BoltzTraP2 26.3.1", "known_error": "In our tests on 28 metals, its plasma frequencies missed the measured ones by 13% in the median and were mostly too high, most of all in the magnets Fe and FeSn, at 1.7 and 2.6 times the measured."}, "notes": ["BoltzTraP2 interpolated the bands from 2533 irreducible k-points. The sums over the Fermi surface are at 300 K, without spin–orbit coupling. The plasma frequency is Drude's, unscreened. All electrons are taken to have one mean free path λ, which isn't calculated. Correlations that make electrons heavier are left out."], "structure": {"cell": {"a": 6.129, "b": 10.471, "c": 16.369}, "sites": [["Ba", "8i", 0, 0, 0.367], ["Pd", "4a", 0, 0, 0], ["Pd", "8e", 0.25, 0.25, 0], ["Pd", "8f", 0.25, 0.25, 0.25], ["In", "16m", 0, 0.1621, 0.1275]], "relaxed_in": "r²SCAN", "starting_structure": "a calculated one from the Alexandria database"}, "values": {"plasma_frequency_eV": 2.76, "rms_fermi_velocity_1e5_m_per_s": 4.12, "resistivity_times_mean_free_path_1e-16_ohm_m2": 29.7, "lowest_plasma_frequency_eV": 2.42, "highest_plasma_frequency_eV": 3.29, "resistivity_times_mean_free_path_along_best_axis_1e-16_ohm_m2": 23.4, "resistivity_times_mean_free_path_along_worst_axis_1e-16_ohm_m2": 35.0}, "ground_state": {"method": "r²SCAN", "program": "dft", "energy_above_hull_meV_per_atom": 47, "magnetic_order": "none"}, "notes_on_the_results": {"notes": ["The plasma frequency is 3.29 eV along c, 2.48 along b and 2.42 along a, with a root mean square of 2.76. On their own k-mesh, these sums have 0.41 states per eV and atom at the Fermi level.", "The resistivity times λ is 23.4 × 10⁻¹⁶ Ω m² along c, 33.8 along b and 35.0 along a, with a harmonic mean of 29.7."]}, "run_times": {"this_property": ["r²SCAN single point with band energies, 11 runs (11 atoms, 192 k-points): from 12 s (bands at 60 k-points) to 45 s (bands at 844 k-points) on 16 vCPUs, summing to 5.9 min.", "BoltzTraP2, band interpolation and Boltzmann transport, 5 runs (11 atoms, 5 bands): from 3 s (60 irreducible k-points) to 46 s (2,533 irreducible k-points) on 4 vCPUs (AMD EPYC), summing to 66 s.", "Together these used 99 vCPU-minutes."]}}